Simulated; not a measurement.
{"formula": "Ag2CuMnO4", "space_group": "P2/m", "property": "relaxed structure and formation energy", "method": {"name": "r²SCAN+U (U = 1.7 eV on Mn)", "program": "dft", "known_error": "On oxides and halides with a U in our tests, it missed measured formation enthalpies by 0.03 eV per atom and volumes by 1% on average. Its competing phases and elements may have used any of our builds. Put on one zero, their energies agreed within 0.13 meV per atom in nine of ten, but about one magnetic run in fifty ended in another state."}, "notes": ["The hull is built from a list of measured and predicted phases of these elements, in the same method. Most of those were relaxed by a learned potential and then loosely by DFT, which in a few left the potential's cell as it was.", "The energies of the metals with a U, and of O₂, F₂ and Cl₂, each have a shift that is fitted to measured formation enthalpies.", "A label such as Ag1 counts that element's sites, in the structure's order.", "The formation energy is relative to fcc Ag, fcc Cu, Mn's fitted energy and O₂'s fitted energy.", "The relaxed crystal is itself among the listed phases, one from the Materials Project.", "r²SCAN binds monovalent Cu in oxides too weakly against divalent Cu and the metal, by about 0.1 eV for each Cu atom in our test against measurement. So it makes Cu₂O unstable against CuO and Cu, though the real one is stable.", "Its gap is called direct or indirect in the zone of the magnetic cell, which is twice as large as the crystal's primitive cell and folds its bands.", "r²SCAN+U can choose the wrong magnetic order, or give one to a crystal that really has none."], "caution": "Some of these results are doubtful; see the notes after them.", "values": {"formation_energy_eV_per_atom": -1.025, "energy_above_hull_meV_per_atom": 5, "band_gap_eV": 0.37, "gap_is_direct": false, "least_direct_gap_eV": 0.45, "density_g_per_cm3": 6.9, "volume_Å3_per_atom": 11.99, "magnetic_order": "antiferromagnetic", "kind_of_order_is_decided_in_this_method": false, "net_moment_μB_per_formula_unit": 0.0, "dimensions_of_bonding": 3, "is_polar": false, "nearest_neighbours_Å": {"Mn–O": 1.9, "Cu–O": 1.98, "Ag–O": 2.04}, "neighbours": {"Ag1": "2 O at 2.15 Å (180° apart) and 6 Ag (2 at 2.90 and 4 at 3.08 Å)", "Ag2": "2 O at 2.04 Å (180° apart) and 6 Ag (2 at 2.90 and 4 at 3.08 Å)", "Cu": "6 O (4 at 1.98 and 2 at 2.35 Å)", "Mn": "6 O (4 at 1.90 and 2 at 1.93 Å) [MnO₆ octahedron, angles 81 to 99°]", "O1": "1 Mn at 1.93 Å, 2 Cu at 1.98 Å and 1 Ag at 2.15 Å", "O2": "2 Mn at 1.90 Å, 1 Ag at 2.04 Å and 1 Cu at 2.35 Å"}, "shortest_distances_of_other_pairs_Å": {"Cu–Cu": 2.9, "Mn–Mn": 2.9, "Cu–Mn": 3.08, "Ag–Cu": 3.45, "Ag–Mn": 3.45}, "lowest_mixture_of_other_formulas": [{"formula": "Ag4Mn3O8", "space_group": "R32", "share_of_atoms": 0.625, "formation_energy_eV_per_atom": -1.216, "structure_is_from": "the Materials Project"}, {"formula": "CuO", "space_group": "C2/c", "share_of_atoms": 0.208, "formation_energy_eV_per_atom": -0.845, "structure_is_from": "the Materials Project"}, {"formula": "Ag3O", "space_group": "P-31m", "share_of_atoms": 0.083, "formation_energy_eV_per_atom": -0.165, "structure_is_from": "the Materials Project"}, {"formula": "AgCuO2", "space_group": "P6_3/mmc", "share_of_atoms": 0.083, "formation_energy_eV_per_atom": -0.585}], "energy_above_that_mixture_meV_per_atom": -26}, "structure": {"cell": {"a": 5.434, "b": 2.9, "c": 6.46, "beta": 109.58}, "sites": [["Ag", "1a", 0, 0, 0], ["Ag", "1e", 0.5, 0.5, 0], ["Cu", "1f", 0, 0.5, 0.5], ["Mn", "1g", 0.5, 0, 0.5], ["O", "2m", 0.1261, 0, 0.353], ["O", "2n", 0.4552, 0.5, 0.6742]], "relaxed_in": "r²SCAN+U (U = 1.7 eV on Mn)", "before_relaxation": {"source": "a calculated one from the Materials Project", "space_group": "P2/m", "cell": {"a": 5.279, "b": 3.071, "c": 6.498, "beta": 105.98}, "sites": [["Ag", "1a", 0, 0, 0], ["Ag", "1e", 0.5, 0.5, 0], ["Cu", "1f", 0, 0.5, 0.5], ["Mn", "1g", 0.5, 0, 0.5], ["O", "2m", 0.1244, 0, 0.34], ["O", "2n", 0.3969, 0.5, 0.6632]]}}, "notes_on_the_results": {"notes": ["DFT reaches this structure both by itself and after a learned potential has taken the relaxation's first steps. No distortion of lower symmetry was looked for, except any that an order of spins or orbitals brings, so the crystal may be unstable against one.", "Through its 6 O, Cu shares edges with 2 Cu and 4 Mn. Through its 6 O, Mn shares edges with 4 Cu and 2 Mn. That count leaves out Ag.", "The crystal lies 5 meV per atom above another structure of this formula, one from our own calculations in space group C2/m. That structure has a formation energy of −1.031 eV per atom and 12.1 Å³ per atom, and is listed with 8 atoms in its primitive cell. On its own mesh of k-points, that structure's gap is 0.4 eV in r²SCAN+U (a full calculation may find another magnetic order, and a gap that differs by about 1 eV).", "The AgCuO₂ in the mixture lies 28 meV per atom below a measured form, which is in space group C2/m (COD 1509290).", "The magnetic order is undecided, since the lowest states are too close to rank with confidence.", "The gap depends on the order: in r²SCAN+U and on the same k-points, another state, with a net moment of 2.0 μB per formula unit, has no gap.", "Occupations of the d shells' natural orbitals, out of 1 for each spin, with U = 1.7 eV on Mn: Mn, majority 0.99 × 3, 0.52, 0.50 and minority 0.32, 0.31, 0.14, 0.12, 0.09.", "The electrons with a U may settle in several states, and this is the lowest that a search found in this cell.", "The crystal has moments on Cu, which has no U, and in our tests on such compounds the gap in r²SCAN+U was typically a third of HSE06's."]}, "run_times": {"relaxation_and_ground_state": ["r²SCAN+U single point, 50 runs: from 6 s (8 atoms, 48 k-points, spin-polarised, light settings) to 32 s (8 atoms, 384 k-points, spin-polarised) on 4 vCPUs (AMD EPYC), summing to 13 min.", "r²SCAN+U single point, 15 runs (spin-polarised): from 12 s (16 atoms, 140 k-points, light settings) to 24 s (8 atoms, 880 k-points) on 16 vCPUs (AMD EPYC), summing to 3.9 min.", "r²SCAN+U search for the lowest filling of the orbitals, 4 runs (spin-polarised, light settings): from 7 s (8 atoms, 45 k-points) to 13 s (16 atoms, 18 k-points) on 4 vCPUs (AMD EPYC), summing to 44 s.", "r²SCAN+U relaxation, 8 runs (spin-polarised): from 11 s (8 atoms, 200 k-points, 2 steps) to 34 s (8 atoms, 384 k-points, 11 steps) on 16 vCPUs (AMD EPYC), summing to 2.5 min.", "r²SCAN+U single point with band energies, 2 runs (16 atoms, 192 k-points, spin-polarised): 24 s (bands at 16 k-points) and 36 s (bands at 193 k-points) on 16 vCPUs (AMD EPYC).", "Together these used 2.9 vCPU-hours."]}}